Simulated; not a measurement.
{"fragment": "cyclo[CH(SiCl2)CHCHCHCH]", "formula": "SiC5H5Cl2", "face": "Ti₅Si₃(0001)", "about": "Part of a network of reactions for the thermal atomic layer deposition of Ti5Si3 on itself. The slab was cut from the crystal at rev-vdW-DF2's lattice (a = 7.444, c = 5.105 Å), and is 7.7 Å thick, with its lowest 53% of atoms held and Si and Ti outermost. In rev-vdW-DF2 it had the lowest surface energy of 13 endings of 3 low-index faces that aren't polar, each in its smallest cell, at chemical potentials midway between those of the film's equilibria with its two neighbouring solids. It's a magnet in rev-vdW-DF2, with up to 0.3 μB on an atom, and the learned potentials that proposed its structures take no spin. In rev-vdW-DF2's tests of this slab with Cl, CO and an adatom, a finer k-mesh than the energies' moved an energy of adsorption by up to 0.005 eV (0.2%), and more held layers by 0.08 eV (3.8%), where the percentages are of those energies' mean size. The moments lie in the slab's held underside, and the calculated crystal has none. They vary by a few μB a cell with the method and the k-mesh, at little cost in energy. r²SCAN+rVV10 would make the clean slab a stronger magnet, and 10 meV an atom lower than without spin, but that state isn't used.", "method": "Plane-wave PAW DFT. rev-vdW-DF2 made the structures and vibrations, from starts that learned potentials proposed, and r²SCAN+rVV10, optB88-vdW and RPBE are single points on those structures. optB88-vdW is close kin to rev-vdW-DF2, so their agreement shows little, and RPBE has no dispersion, so it binds large fragments too weakly. A star marks what is adsorbed. Each fragment is alone in its cell on a clean face, where a film that grows is crowded and rough. Energies are electronic, with no zero-point energy unless they say so. The slab is Ti54Si36, with its lowest 48 atoms held, in a cell of 1.44 nm² by 25 Å, with a dipole correction. Its k-mesh is 2×2 shifted for structures and 3×3 shifted for energies, which are extrapolated from a Gaussian smearing of 0.2 eV. Each energy had a search for lower electronic states. rev-vdW-DF2's also tested for a magnet, and the other methods have spin only where it found one. Free molecules and solids were relaxed in rev-vdW-DF2 too, in cells and meshes of their own, and each method has one cutoff for them and the slab. Atoms count as bonded within 1.22 times the sum of their covalent radii plus 0.1 Å, and hollows of different stacking aren't told apart. Wavenumbers are with the slab held still, so by the reduced mass the stretch of a bond to one of its atoms is too low, by up to about half where that atom is much the lighter.", "search": "The learned potential PET-MAD relaxed 112 starts, which were made by docking it at random sites. It then tried 96 changes to the lowest. Another learned potential relaxed 144 more starts. DFT relaxed 4 of the proposed structures. Its state came from none of those searches' starts, but from a second search or a saddle's descent.", "known_errors": ["Against 9 binding energies of H, O and small molecules on Ru, Rh and Ir, derived from measurements, the mean absolute error was 0.33 eV (29% of the mean size) in rev-vdW-DF2, 0.49 (43%) in r²SCAN+rVV10, 0.33 (29%) in optB88-vdW and 0.29 (25%) in RPBE. In rev-vdW-DF2, all of them were too strong. RPBE's error is mostly that of NH₃ and two alkanes, which it binds too weakly or not at all. In rev-vdW-DF2, 7 differences between them of over 0.2 eV (0.61 on average) were 25% off, and 100% had the right sign. So rev-vdW-DF2 missed our pass mark (0.2 eV and 25%, with differences under 50% off and 85% right in sign). Trends between faces are barely tested. No measured case had a halogen, a precursor or a large ligand, or was on Mo or a compound.", "A random 75 early fragments were searched again, about three times as hard and from another seed. In rev-vdW-DF2 that found a state over 0.1 eV lower (3% of a mean formation energy) in 6 of them, by at most 0.8 eV. The larger ones among them had had about 50 to 65 starts on PET-MAD, where later ones have 112."], "first_starts_that_became_something_else_on_PET-MAD": {"cyclo[CH(SiCl)CHCHCHCH]* + Cl*": 15, "[Cl][Si]1[CH]2[CH][CH][CH][CH]21* + Cl*": 6, "[Cl][Si]1[CH]2[CH][CH][CH]1[CH]2* + Cl*": 2, "cyclo[CCHCH(SiCl2)CHCH]* + H*": 2, "others": 7}, "formation_energy_eV": {"reaction": "2 HCl(g) + SiH4(g) + 5 CH4(g) → cyclo[CH(SiCl2)CHCHCHCH]* + 10.5 H2(g)", "rev-vdW-DF2": 1.12, "r²SCAN+rVV10": 1.82, "optB88-vdW": 1.3, "RPBE": 4.15, "range": "3.03 eV, 144% of their mean size (0.70 eV without RPBE)", "signs": "agree"}, "in_rev-vdW-DF2": {"bonded": "Cl to 1 Ti (×2); Si to 3 Si and 3 Ti; C to 1 Si and 2 Ti; C to 2 Ti; C to 1 Ti (×2)", "bonds_to_the_slab_Å": {"Cl1–Ti(s)": [2.39], "Si2–Ti(s)": [2.42, 3.03, 3.03], "Si2–Si(s)": [2.72, 2.72, 2.8], "Cl3–Ti(s)": [2.59], "C6–Si(s)": [2.15], "C6–Ti(s)": [2.5, 2.63], "C8–Ti(s)": [2.31, 2.46], "C10–Ti(s)": [2.35], "C12–Ti(s)": [2.39]}, "own_bonds_Å": {"Cl1–Si2": 2.56, "Si2–Cl3": 2.27, "Si2–C4": 1.94, "C4–C6": 1.56, "C6–C8": 1.53, "C8–C10": 1.46, "C4–C12": 1.51, "C10–C12": 1.4}, "bader_charge_e": -1.91, "bader_charges_e": {"Cl1": -0.64, "Si2": 1.09, "Cl3": -0.71, "C4": -0.57, "C6": -0.52, "C8": -0.49, "C10": -0.14, "C12": -0.18}, "work_function_eV": {"clean": 4.54, "with_it": 4.26}, "d_band_centre_of_the_bonded_atoms_when_clean_eV": 1.0, "moment_of_the_cell_μB": {"clean": 2.07, "with_it": 1.27}, "largest_move_of_a_slab_atom_Å": 0.27, "wavenumbers_cm-1": "66 88 94 109 121 139 161 195 210 236 263 296 330 360 417 503 612 681 732 752 764 837 848 898 945 980 997 1050 1068 1112 1192 1224 1308 1396 2873 2904 2989 3099 3120", "structure_Å": "Cl1 0.00 0.00 2.38; Si2 0.44 2.25 1.25; Cl3 -1.13 3.33 2.48; C4 2.05 2.36 2.32; H5 1.84 2.06 3.37; C6 3.10 1.41 1.66; H7 3.16 0.43 2.15; C8 4.42 2.18 1.60; H9 5.34 1.69 1.97; C10 4.13 3.52 2.10; H11 4.89 4.24 2.39; C12 2.75 3.70 2.25; H13 2.30 4.61 2.63; Ti(s) -0.09 -0.48 0.04; Ti(s) 0.44 2.29 -1.17; Ti(s) -1.68 4.05 0.06; Si(s) -1.79 1.43 -0.24; Si(s) 0.83 4.59 -0.09; Si(s) 2.21 0.79 -0.20; Ti(s) 4.76 0.52 -0.19; Ti(s) 3.21 3.25 -0.05"}, "doubts": ["Some of these results are doubtful; see the notes after them."], "notes_on_the_results": {"doubts": ["It has no spin in r²SCAN+rVV10, which would make the slab a stronger magnet. Its energy includes rev-vdW-DF2's change with spin less the clean slab's, of -0.06 eV.", "It had the program's warning on its electronic state: changed order, unconfirmed state.", "In DFT 3 of its 4 starts didn't stay whole, and the lowest of those became [CH]1[CH][CH]2[Si][CH]2[CH]1* + 2 Cl*, so this minimum may be a high and short-lived one, whose energy is no guide to how strongly the face binds it."]}, "run_times": ["a search for a fragment's poses with the learned potential PET-MAD (103 atoms): 1,040 s on 16 vCPUs (AMD EPYC).", "relaxations with a learned potential, and not DFT (103 atoms): 27 s on one shared H100.", "rev-vdW-DF2 relaxation of a slab, 5 runs (90 to 103 atoms): 314 to 1,505 s each on 16 vCPUs (AMD EPYC, Intel Xeon).", "rev-vdW-DF2 single point on a slab, with a search for lower electronic states, 4 runs (90 to 103 atoms): 38 to 9,352 s each on 16 vCPUs (AMD EPYC, Intel Xeon).", "r²SCAN+rVV10 single point on a slab, with a search for lower electronic states, 2 runs (90 to 103 atoms): 334 to 459 s each on 16 vCPUs (Intel Xeon).", "optB88-vdW single point on a slab, with a search for lower electronic states (90 atoms): 889 s on 16 vCPUs (AMD EPYC).", "RPBE single point on a slab, with a search for lower electronic states (90 atoms): 1,175 s on 16 vCPUs (AMD EPYC).", "rev-vdW-DF2 single point on a slab, with a search for lower electronic states (103 atoms): 962 s on 32 vCPUs (AMD EPYC).", "rev-vdW-DF2 force constants of an adsorbate by finite differences in the DFT code, 3 runs (103 atoms): 1,039 to 1,725 s each on 16 vCPUs (AMD EPYC, Intel Xeon).", "optB88-vdW single point on a slab, with a search for lower electronic states (103 atoms): 541 s on 32 vCPUs (AMD EPYC).", "RPBE single point on a slab, with a search for lower electronic states (103 atoms): 546 s on 32 vCPUs (AMD EPYC)."]}